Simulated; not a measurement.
{"material": "amorphous SiO₂/largely crystalline HfO₂ with an oxide layer of 75% Ge and 25% Sr", "family": "dipole layers between amorphous silica and largely crystalline hafnia", "design": {"dopant": "Ge", "codopant": "Sr", "share": 25}, "added_cations_1e14_per_cm2": {"Ge": 5.44, "Sr": 1.81}, "method": "Learned potentials made this structure. NEP89 quenched the two films, and PET-MAD relaxed them, and then, with every mass set to 25 u, melted the middle of the stack at 5000 K, held it at 3200 K for 4.5 ps, cooled it to 1400 K in 9 ps and then to 100 K, and relaxed it. r²SCAN at 500 eV (PAW, Γ point, dipole correction) then relaxed it for up to 12 steps, towards 0.12 eV/Å. Atoms tagged 0 stayed where the potentials put them, and those tagged 2 moved as one body. The undoped stacks' and crystalline oxides' values were calculated beforehand in the DFT code, with the same PAW files. A threshold shift is the vacuum step of a blank, which is the same stack with a layer of HfO₂, less this stack's.", "check_against_measurements": "This method missed its check: for six elements, differences between mean shifts were 0.32 V off, where 0.25 was allowed and predicting no change gives 0.44. That supports a large change's direction, and not its size. The other quantities are unchecked. No measured shift was compared for Ge. Measured with Sr alone, in other stacks: the most negative of five caps of unknown dose (Kirsch et al., Applied Physics Letters, 2008), whose shifts were 0.25 to 0.6 V in size (Sivasubramani et al., VLSI Symposium 2007).", "limits": "There is no silicon channel, gate metal or fixed charge, and the layer was put at the interface by hand. The potentials have no explicit long-range electrostatics. PET-MAD's energies favour large dipoles more than r²SCAN's do, so it probably exaggerates differences between layers. The slab's free faces can set its gap. The melt's height is fixed by an assumed volume for each oxide, which the added thickness mostly repeats.", "note": "This is one small glass. Its step scatters from glass to glass by 0.6 to 1.2 V, depending on the layer, so only the mean of many is a prediction. A state's shares are as the DFT code divides it among the atoms, and another division would give other shares.", "zero_of_the_shifts": "The blank only adds HfO₂ to HfO₂, which should shift nothing, yet its vacuum step lies 0.26 ± 0.05 V from that of the stack with no layer, for an unknown cause. So the zero of these shifts is unsure by about that much, and those from the blank were mostly more negative than the measured ones.", "threshold_shift_of_all_cells_V": {"mean": -0.5, "standard_error": 0.07, "cells": 128, "mean_from_the_stack_with_no_layer": -0.235}, "r2SCAN": {"vacuum_step_hafnia_less_silica_eV": -0.38, "slab_gap_eV": 3.423, "highest_filled_state_shares": {"O": 0.95, "Si": 0.0, "Hf": 0.05, "Ge": 0.0, "Sr": 0.0}, "lowest_empty_state_shares": {"O": 0.6, "Si": 0.05, "Hf": 0.04, "Ge": 0.28, "Sr": 0.02}, "threshold_shift_V": -1.14, "largest_force_left_eV_per_angstrom": 0.11, "dopants": {"Ge": {"effective_coordination_number": 3.95, "oxygen_bond_angstrom": 1.764, "share_of_its_oxygens_on_Si": 0.4, "share_of_its_oxygens_on_Hf": 0.35}, "Sr": {"effective_coordination_number": 5.62, "oxygen_bond_angstrom": 2.596, "share_of_its_oxygens_on_Si": 0.1, "share_of_its_oxygens_on_Hf": 0.8}}, "Si_O_Si_bridges": 43, "oxygens_on_one_Si": 10, "O_O_bonds": 0}, "structure_from_the_learned_potentials": {"cell_angstrom": [10.5, 10.5, 29.0], "elements": "O Si O Si O O O Si O O Si Si O O Si Si O Si O Si O O O O O O Si O O Si Si O Si O O O O O O O O O Si O Si Si Si Si O O O O O O O O Si Si O O O O Si Si O O Si O O O O Si O O Hf O Hf O O O O O O O Hf Hf O Hf O O O O O O O O O O O Hf O Hf O O O Hf Hf O Hf O Hf O O O O Hf O O O O O Hf Hf Hf O Hf O Hf O O O O O Hf Hf O Hf Hf Hf O Hf O Hf O O O O O Ge O O O O O O Ge O O O Ge Ge Sr Ge O Sr Ge", "tags": "1001101011100111000101100011100111001000000110010111100010001011001111101211211111111112221221112222222121112221222121212221111122212112222111221111111111111111111111", "positions_angstrom": [[5.78, 1.164, 12.061], [8.084, 5.656, 6.472], [2.458, 1.23, 7.668], [0.676, 1.688, 11.918], [3.946, 5.972, 9.754], [4.621, 7.228, 5.377], [2.534, 3.024, 9.695], [8.967, 0.831, 7.056], [1.701, 7.144, 10.583], [5.499, 8.001, 10.169], [2.978, 3.384, 11.198], [7.81, 8.662, 6.673], [7.625, 8.585, 8.306], [8.417, 7.078, 10.343], [6.5, 3.671, 15.91], [6.469, 9.054, 9.392], [8.011, 5.58, 8.1], [2.859, 3.557, 5.639], [8.404, 7.239, 6.145], [5.22, 7.761, 11.764], [5.014, 1.647, 7.114], [8.702, 8.07, 12.674], [1.93, 0.637, 15.647], [6.356, 9.006, 6.041], [0.539, 3.223, 7.836], [4.599, 8.04, 7.84], [5.942, 2.49, 11.171], [9.17, 4.605, 10.291], [3.816, 7.05, 12.083], [5.016, 5.669, 5.791], [3.93, 6.607, 8.266], [7.386, 9.5, 10.679], [1.222, 7.396, 9.058], [2.447, 4.846, 11.603], [9.648, 1.973, 6.107], [4.716, 5.544, 7.368], [0.755, 0.914, 10.475], [10.43, 6.488, 8.824], [6.643, 5.344, 5.707], [5.637, 10.237, 8.63], [2.336, 6.854, 8.024], [2.965, 3.714, 7.25], [6.07, 1.26, 8.261], [7.294, 3.262, 11.616], [2.955, 6.243, 11.019], [10.417, 3.417, 6.317], [4.815, 8.59, 6.311], [8.606, 8.504, 11.111], [9.85, 0.458, 8.35], [9.877, 9.372, 10.73], [1.631, 8.261, 16.247], [2.121, 2.395, 12.134], [0.161, 3.833, 15.017], [3.967, 4.629, 5.044], [7.546, 1.38, 7.614], [0.984, 8.976, 8.916], [5.296, 0.092, 13.158], [3.644, 0.997, 6.526], [3.87, 9.921, 6.096], [9.304, 4.615, 6.087], [4.576, 3.338, 11.408], [1.226, 3.705, 5.335], [9.001, 5.927, 9.357], [8.776, 3.92, 11.713], [8.76, 9.914, 6.268], [3.258, 1.998, 5.279], [0.125, 10.206, 9.562], [5.065, 9.196, 12.432], [6.023, 2.168, 9.588], [8.667, 5.113, 12.875], [3.005, 3.211, 15.226], [2.073, 2.758, 8.202], [1.956, 6.003, 14.51], [3.221, 9.128, 22.134], [8.283, 3.689, 18.703], [8.658, 7.963, 20.147], [1.469, 8.014, 22.42], [1.531, 2.501, 20.294], [10.39, 10.376, 18.029], [3.022, 2.328, 18.154], [2.242, 8.786, 13.715], [9.571, 5.208, 18.646], [4.833, 10.362, 20.002], [7.892, 4.057, 16.668], [3.155, 0.985, 19.818], [3.104, 6.518, 19.858], [4.774, 7.702, 20.195], [10.22, 0.101, 23.523], [8.468, 4.198, 23.949], [4.967, 4.198, 23.956], [3.227, 10.168, 18.059], [8.471, 1.392, 23.898], [1.472, 9.452, 23.947], [3.166, 7.6, 18.197], [6.675, 4.731, 19.178], [1.422, 7.854, 20.1], [10.219, 9.128, 22.134], [8.468, 9.45, 23.949], [4.969, 6.641, 23.899], [3.221, 5.348, 23.525], [10.216, 1.351, 21.938], [3.221, 0.097, 23.526], [1.466, 6.642, 23.892], [8.667, 2.624, 20.345], [1.465, 1.394, 23.895], [10.347, 1.214, 19.766], [10.172, 6.698, 19.803], [10.342, 2.641, 18.239], [6.72, 0.099, 23.525], [3.222, 3.878, 22.134], [8.468, 2.762, 22.423], [8.624, 0.114, 19.908], [6.715, 3.879, 22.135], [3.221, 1.351, 21.943], [4.97, 9.449, 23.952], [1.52, 3.892, 18.708], [6.714, 6.602, 21.943], [8.185, 0.034, 16.512], [6.717, 9.13, 22.133], [1.471, 10.448, 19.94], [10.219, 6.6, 21.939], [8.468, 8.014, 22.423], [6.718, 5.347, 23.527], [1.527, 8.969, 18.174], [4.898, 2.386, 20.303], [8.687, 9.259, 18.42], [5.963, 7.451, 17.218], [4.866, 8.797, 18.51], [1.472, 4.2, 23.949], [3.221, 6.601, 21.941], [4.973, 1.392, 23.901], [6.727, 9.622, 18.62], [8.471, 6.639, 23.893], [3.581, 1.652, 16.342], [5.171, 3.618, 18.775], [10.22, 3.876, 22.134], [4.969, 8.011, 22.424], [1.471, 2.762, 22.421], [10.22, 5.348, 23.522], [10.147, 7.787, 18.021], [6.652, 0.789, 19.911], [6.816, 2.127, 18.484], [4.968, 2.761, 22.426], [6.718, 1.353, 21.941], [3.874, 0.601, 13.858], [7.53, 6.984, 14.897], [0.719, 0.638, 13.196], [9.901, 2.735, 12.01], [2.611, 7.573, 14.982], [5.893, 5.012, 15.19], [4.387, 7.456, 14.976], [1.543, 4.927, 17.013], [5.177, 3.225, 16.79], [5.195, 0.469, 16.535], [3.568, 4.766, 19.025], [2.175, 10.49, 14.032], [6.296, 6.713, 12.363], [6.896, 2.302, 15.095], [6.467, 10.3, 14.227], [6.743, 0.614, 15.755], [1.758, 4.414, 15.316], [10.076, 1.6, 15.916], [7.814, 6.638, 13.181], [1.32, 5.345, 20.011], [9.691, 5.865, 16.226], [5.855, 6.74, 15.654]]}, "structure_after_r2SCAN": {"cell_angstrom": [10.5, 10.5, 29.0], "elements": "O Si O Si O O O Si O O Si Si O O Si Si O Si O Si O O O O O O Si O O Si Si O Si O O O O O O O O O Si O Si Si Si Si O O O O O O O O Si Si O O O O Si Si O O Si O O O O Si O O Hf O Hf O O O O O O O Hf Hf O Hf O O O O O O O O O O O Hf O Hf O O O Hf Hf O Hf O Hf O O O O Hf O O O O O Hf Hf Hf O Hf O Hf O O O O O Hf Hf O Hf Hf Hf O Hf O Hf O O O O O Ge O O O O O O Ge O O O Ge Ge Sr Ge O Sr Ge", "tags": "1001101011100111000101100011100111001000000110010111100010001011001111101211211111111112221221112222222121112221222121212221111122212112222111221111111111111111111111", "positions_angstrom": [[5.814, 1.16, 12.014], [8.084, 5.656, 6.472], [2.458, 1.23, 7.668], [0.703, 1.676, 11.921], [3.946, 5.962, 9.744], [4.621, 7.228, 5.377], [2.547, 3.023, 9.687], [8.967, 0.831, 7.056], [1.715, 7.144, 10.581], [5.531, 7.967, 10.155], [2.996, 3.386, 11.194], [7.81, 8.662, 6.673], [7.625, 8.585, 8.306], [8.418, 7.082, 10.33], [6.625, 3.652, 15.864], [6.475, 9.052, 9.396], [8.011, 5.58, 8.1], [2.859, 3.557, 5.639], [8.404, 7.239, 6.145], [5.247, 7.753, 11.759], [5.014, 1.647, 7.114], [8.746, 8.062, 12.658], [2.019, 0.645, 15.634], [6.356, 9.006, 6.041], [0.539, 3.223, 7.836], [4.599, 8.04, 7.84], [5.958, 2.502, 11.157], [9.189, 4.597, 10.276], [3.852, 7.027, 12.076], [5.016, 5.669, 5.791], [3.93, 6.607, 8.266], [7.392, 9.501, 10.678], [1.224, 7.396, 9.064], [2.455, 4.844, 11.596], [9.648, 1.973, 6.107], [4.716, 5.544, 7.368], [0.778, 0.915, 10.463], [10.43, 6.488, 8.824], [6.643, 5.344, 5.707], [5.637, 10.237, 8.63], [2.336, 6.854, 8.024], [2.965, 3.714, 7.25], [6.07, 1.26, 8.261], [7.312, 3.272, 11.591], [2.968, 6.242, 11.021], [10.417, 3.417, 6.317], [4.815, 8.59, 6.311], [8.616, 8.504, 11.105], [9.85, 0.458, 8.35], [9.875, 9.384, 10.72], [1.778, 8.296, 16.237], [2.146, 2.387, 12.118], [0.283, 3.825, 14.964], [3.967, 4.629, 5.044], [7.546, 1.38, 7.614], [0.984, 8.976, 8.916], [5.345, 0.087, 13.12], [3.644, 0.997, 6.526], [3.87, 9.921, 6.096], [9.304, 4.615, 6.087], [4.592, 3.348, 11.397], [1.226, 3.705, 5.335], [9.004, 5.925, 9.36], [8.802, 3.911, 11.703], [8.76, 9.914, 6.268], [3.258, 1.998, 5.279], [0.133, 10.212, 9.561], [5.073, 9.207, 12.373], [6.021, 2.187, 9.568], [8.701, 5.106, 12.852], [3.13, 3.201, 15.204], [2.073, 2.758, 8.202], [2.054, 6.012, 14.507], [3.355, 9.156, 22.117], [8.406, 3.703, 18.67], [8.799, 7.986, 20.131], [1.603, 8.042, 22.402], [1.658, 2.528, 20.274], [10.503, 10.399, 18.022], [3.156, 2.36, 18.137], [2.332, 8.782, 13.699], [9.693, 5.225, 18.633], [4.962, 10.386, 19.984], [8.02, 4.035, 16.621], [3.286, 1.018, 19.811], [3.239, 6.551, 19.846], [4.909, 7.731, 20.174], [10.354, 0.129, 23.505], [8.602, 4.227, 23.931], [5.101, 4.226, 23.939], [3.352, 10.217, 18.034], [8.605, 1.421, 23.88], [1.605, 9.481, 23.929], [3.292, 7.637, 18.187], [6.796, 4.747, 19.12], [1.556, 7.886, 20.09], [10.352, 9.157, 22.116], [8.602, 9.479, 23.931], [5.103, 6.669, 23.882], [3.354, 5.376, 23.507], [10.35, 1.379, 21.921], [3.355, 0.126, 23.508], [1.6, 6.671, 23.874], [8.796, 2.654, 20.317], [1.599, 1.422, 23.878], [10.466, 1.239, 19.755], [10.313, 6.717, 19.788], [10.468, 2.659, 18.218], [6.853, 0.127, 23.508], [3.356, 3.907, 22.116], [8.601, 2.791, 22.405], [8.746, 0.135, 19.906], [6.849, 3.908, 22.118], [3.355, 1.38, 21.925], [5.104, 9.478, 23.935], [1.656, 3.914, 18.702], [6.848, 6.63, 21.926], [8.301, 0.019, 16.434], [6.851, 9.158, 22.115], [1.602, 10.48, 19.922], [10.353, 6.629, 21.921], [8.602, 8.042, 22.405], [6.852, 5.376, 23.509], [1.651, 9.002, 18.172], [5.032, 2.412, 20.276], [8.81, 9.268, 18.43], [6.07, 7.451, 17.2], [4.993, 8.83, 18.501], [1.606, 4.229, 23.931], [3.354, 6.63, 21.924], [5.106, 1.42, 23.884], [6.855, 9.656, 18.586], [8.604, 6.668, 23.875], [3.689, 1.64, 16.335], [5.295, 3.63, 18.736], [10.354, 3.905, 22.116], [5.103, 8.04, 22.406], [1.605, 2.791, 22.404], [10.354, 5.377, 23.504], [10.294, 7.798, 18.006], [6.779, 0.815, 19.901], [6.948, 2.138, 18.456], [5.102, 2.79, 22.408], [6.852, 1.382, 21.924], [3.934, 0.603, 13.819], [7.622, 6.983, 14.891], [0.78, 0.617, 13.182], [9.921, 2.718, 11.991], [2.723, 7.576, 14.974], [6.021, 5.002, 15.152], [4.5, 7.443, 14.94], [1.663, 4.904, 16.977], [5.311, 3.218, 16.758], [5.309, 0.463, 16.477], [3.709, 4.799, 19.013], [2.246, 10.482, 14.028], [6.334, 6.731, 12.376], [7.002, 2.29, 15.032], [6.539, 10.286, 14.156], [6.854, 0.596, 15.687], [1.877, 4.398, 15.281], [10.179, 1.605, 15.919], [7.862, 6.634, 13.178], [1.458, 5.382, 19.98], [9.832, 5.869, 16.221], [5.951, 6.722, 15.649]]}, "run_times": ["melt and quench of 2 cells with the learned potential PET-MAD, 64 runs (166 atoms): 2,012 to 7,295 s each on 4 vCPUs (AMD EPYC, Intel Xeon).", "r²SCAN relaxation, 128 runs (166 atoms): 103 to 1,021 s each on 16 vCPUs (AMD EPYC, Intel Xeon).", "HSE06 single point, 4 runs (166 atoms): 735 to 802 s each on 16 vCPUs (AMD EPYC, Intel Xeon)."]}